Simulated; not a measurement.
{"formula": "ZrTaNbIr", "space_group": "F-43m", "property": "relaxed structure and formation energy", "method": {"name": "r²SCAN", "program": "our DFT code", "known_error": "On alloys and other crystals with few anions or none in our tests, it missed measured formation enthalpies by 0.05 eV per atom and volumes by 1.5% on average. Its competing phases and elements may have used any of our builds. Put on one zero, their energies agreed within 0.13 meV per atom in nine of ten, but about one magnetic run in fifty ended in another state."}, "notes": ["A learned potential took the relaxation's first steps, and DFT finished it. No distortion of lower symmetry was looked for, except any that an order of spins or orbitals brings, so the crystal may be unstable against one.", "The values with spin–orbit coupling rest on a further run, with no atom moved. All the others leave it out. In our tests on six compounds, our DFT code and VASP differed by 0.01 eV per atom on average in the coupling's effect on the formation energy.", "The hull is built from a list of measured and predicted phases of these elements, in the same method. Most of those were relaxed by a learned potential and then loosely by DFT, which in a few left the potential's cell as it was.", "In our tests the cohesive energies of 22 transition metals missed by 0.4 eV per atom on average, and a compound carries its elements' errors in proportion.", "The states at the Fermi level are averaged over about 0.1 eV.", "The formation energy is relative to ω-Zr (lower in r²SCAN than its usual form), bcc Ta, bcc Nb and fcc Ir.", "Our list of phases has no other structure of this formula, so none was compared."], "values": {"formation_energy_eV_per_atom": -0.447, "energy_above_hull_meV_per_atom": 104, "cohesive_energy_eV_per_atom": 7.25, "band_gap_eV": 0.0, "states_at_fermi_level_per_eV_per_atom": 0.78, "unenhanced_sommerfeld_coefficient_mJ_per_K2_per_mol_of_atoms": 1.84, "density_g_per_cm3": 13.26, "volume_Å3_per_atom": 17.45, "magnetic_order": "none", "formation_energy_with_spin_orbit_eV_per_atom": -0.458, "band_gap_with_spin_orbit_eV": 0.0, "states_at_fermi_level_with_spin_orbit_per_eV_per_atom": 0.77, "dimensions_of_bonding": 3, "is_polar": false, "nearest_neighbours_Å": {"Ta–Nb": 2.83, "Zr–Ir": 2.83, "Zr–Nb": 2.83}, "neighbours": {"Zr": "4 Ir at 2.83 Å, 4 Nb at 2.83 Å and 6 Ta at 3.27 Å", "Ta": "4 Nb at 2.83 Å, 4 Ir at 2.83 Å and 6 Zr at 3.27 Å", "Nb": "4 Zr at 2.83 Å, 4 Ta at 2.83 Å and 6 Ir at 3.27 Å", "Ir": "4 Zr at 2.83 Å, 4 Ta at 2.83 Å and 6 Nb at 3.27 Å"}, "lowest_mixture_of_other_formulas": [{"formula": "Zr2Ir", "space_group": "Pnma", "share_of_atoms": 0.375, "formation_energy_eV_per_atom": -0.765, "structure_is_from": "Alexandria"}, {"formula": "Ta2NbIr", "space_group": "Ama2", "share_of_atoms": 0.292, "formation_energy_eV_per_atom": -0.525, "structure_is_from": "OQMD"}, {"formula": "Nb15Ir", "space_group": "Pm-3m", "share_of_atoms": 0.167, "formation_energy_eV_per_atom": -0.126, "structure_is_from": "our own calculations"}, {"formula": "Ta5NbIr2", "space_group": "P-4m2", "share_of_atoms": 0.167, "formation_energy_eV_per_atom": -0.534, "structure_is_from": "OQMD"}], "energy_above_that_mixture_meV_per_atom": 104}, "structure": {"cell": {"a": 6.535}, "sites": [["Zr", "4a", 0, 0, 0], ["Ta", "4b", 0.5, 0.5, 0.5], ["Nb", "4c", 0.25, 0.25, 0.25], ["Ir", "4d", 0.75, 0.75, 0.75]], "relaxed_in": "r²SCAN", "before_relaxation": {"source": "a calculated one from the Alexandria database", "space_group": "F-43m", "cell": {"a": 6.569}, "sites": [["Zr", "4a", 0, 0, 0], ["Ta", "4b", 0.5, 0.5, 0.5], ["Nb", "4c", 0.25, 0.25, 0.25], ["Ir", "4d", 0.75, 0.75, 0.75]]}}, "notes_on_the_results": {"notes": ["No lower state came from starting with parallel or opposed spins."]}, "run_times": {"relaxation_and_ground_state": ["The learned potential PET-MAD, first guess at the structure, which DFT may not use (4 atoms): 14 s on 4 vCPUs (AMD EPYC).", "Our DFT code, r²SCAN single point, 7 runs: from 5 s (4 atoms, 8×8×8 k-mesh, light settings) to 28 s (8 atoms, 256 k-points, spin-polarised, light settings) on 4 vCPUs (Intel Xeon), summing to 1.7 min.", "Our DFT code, r²SCAN relaxation, 2 runs (4 atoms, 4 steps): 10 s (8×8×8 k-mesh) and 18 s (15×15×15 k-mesh) on 4 vCPUs (Intel Xeon).", "Our DFT code, r²SCAN single point with band energies (4 atoms, 9×9×9 k-mesh, bands at 108 k-points): 15 s on 4 vCPUs (Intel Xeon).", "Our DFT code, r²SCAN single point with density of states (4 atoms, 2,000 k-points): 17 s on 4 vCPUs (Intel Xeon).", "Our DFT code, r²SCAN+SOC single point with density of states (4 atoms, 2,000 k-points): 12 s on 16 vCPUs (Intel Xeon).", "Together these used 15 vCPU-minutes."]}}